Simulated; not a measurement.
{"formula": "RbNpCl5", "space_group": "C2/c", "property": "Mössbauer parameters", "of": {"nucleus": "237Np"}, "method": {"name": "r²SCAN", "program": "dft", "known_error": "In our tests its isomer shifts missed 6 measured ones by 6 mm/s on average, of a range of 92."}, "notes": ["The parameters are for atoms at rest. They are calculated with harder PAW data than usual. Velocities are for the γ ray of 59.54 keV. They are calculated without the U, on the structure and in the magnetic order that r²SCAN+U gave. The coupling is eQVzz, for the ground level's tabulated quadrupole moment Q of +3886 mb (Stone, IAEA, INDC(NDS)-0833, 2021).", "The isomer shift is against NpAl₂, from the density at the nucleus by a straight line that is fitted to the measured shifts of 6 sites. So few sites, of which only one is in a metal, make the known error itself unsure. The one of Np(VI) was missed by 16 mm/s when it was left out of the fit. We haven't compared this nucleus's calculated couplings with measured ones.", "Spin–orbit coupling is left out, which can move the gradients at and beside Np. In our tests it moved some heavy elements' by next to nothing, and Bi's in Bi₂Se₃ by over half.", "The gradients are those of the magnetic state, whose order, uneven filling of the orbitals or slight distortion can give a site a gradient or an asymmetry that the structure's symmetry forbids.", "The remaining notes are on the crystal's structure and ground state.", "The ground state's moments on neptunium are the spins alone, without the orbital moments that spin–orbit coupling brings. The real moments on neptunium, and their order, may be quite different, or they may vanish.", "With spin–orbit coupling a gap in r²SCAN+U is usually too narrow, so it needn't be nearer the real one than the gap without.", "r²SCAN+U can choose the wrong magnetic order, or give one to a crystal that really has none."], "caution": "The crystal's structure or ground state is in some doubt; see the notes after the results.", "structure": {"cell": {"a": 12.164, "b": 8.384, "c": 10.741, "beta": 113.67}, "sites": [["Rb", "4e", 0, 0.4717, 0.25], ["Np", "4a", 0, 0, 0], ["Cl", "4e", 0, 0.061, 0.25], ["Cl", "8f", 0.0885, 0.2834, 1.013], ["Cl", "8f", 0.2093, 0.1207, 0.616]], "relaxed_in": "r²SCAN+U (U = 1 eV on Np)", "starting_structure": "a calculated one from the Alexandria database"}, "values": {"sites": {"Np": {"isomer_shift_mm_per_s": -3, "quadrupole_coupling_mm_per_s": null}}}, "ground_state": {"method": "r²SCAN+U", "program": "dft", "energy_above_hull_meV_per_atom": 26, "magnetic_order": "antiferromagnetic"}, "notes_on_the_results": {"notes": ["At Np the calculation gives a quadrupole coupling eQVzz of +61.97 mm/s, from Vzz = +31.7 towards a neighbouring Cl and η = 0.26, with Vzz in 10²¹ V/m².", "No quadrupole coupling is given as a value, since the f shell may be partly filled, and this calculation can't be relied on for which of its orbitals are filled.", "No hyperfine field is given, since at Np it usually comes mostly from the 5f electrons' orbital moment, which needs spin–orbit coupling.", "The remaining notes are on the crystal's structure and ground state.", "The electrons with a U may settle in several states, and this is the lowest that a search found in this cell."]}, "run_times": {"this_property": ["r²SCAN single point (14 atoms, 18 k-points, spin-polarised): 43 s on 4 vCPUs (Intel Xeon).", "r²SCAN single point (14 atoms, 75 k-points, spin-polarised): 87 s on 16 vCPUs (Intel Xeon).", "r²SCAN single point with electric field gradients (14 atoms, 75 k-points, spin-polarised, 800 eV cutoff): 4.8 min on 16 vCPUs (Intel Xeon).", "Together these used 1.7 vCPU-hours."]}}